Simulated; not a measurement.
{"formula": "HfO2", "space_group": "Fm-3m", "property": "refractive index and optical absorption", "method": {"name": "r²SCAN by independent particles, moved to HSE06's gap, without excitons, local fields, phonons or spin–orbit coupling", "program": "dft", "known_error": "In our tests on 54 crystals with direct gaps over 1.2 eV, it missed the refractive index measured below the gap by 3% on average, while Abbe numbers were about a quarter too high, and absorption near the edge was often only half the measured."}, "notes": ["The remaining notes are on the crystal's structure and ground state.", "The gap in r²SCAN is typically 20 to 30% too narrow, by our tests."], "structure": {"cell": {"a": 5.058}, "sites": [["Hf", "4a", 0, 0, 0], ["O", "8c", 0.25, 0.25, 0.25]], "relaxed_in": "r²SCAN", "starting_structure": "a calculated one from the Materials Project"}, "values": {"refractive_index_at_long_wavelengths": 2.14, "electronic_permittivity": 4.57, "refractive_index_at_589_nm": 2.17, "abbe_number": 47, "onset_of_direct_absorption_at_1_per_μm_eV": 6.15, "onset_above_band_gap_eV": 0.74, "onset_of_direct_absorption_at_10_per_μm_eV": 6.24, "direct_absorption_at_589_nm_per_μm": 0, "efficiency_of_an_ideal_solar_cell_0.5_μm_thick_by_direct_absorption_percent": 0.0}, "measured": ["Measured on HfO2 (phase not stated): electronic permittivity 4 (from refractive index squared).", "Measured on HfO2 (phase not stated): electronic permittivity 4 (refractive index squared).", "Measured on HfO2 (phase not stated): refractive index 2.08 (at 600 nm, 298 K).", "Measured on HfO2 (phase not stated): refractive index 1.95 (infrared)."], "ground_state": {"method": "r²SCAN", "program": "dft", "energy_above_hull_meV_per_atom": 81, "magnetic_order": "none"}, "notes_on_the_results": {"notes": ["Every transition is moved up by 1.11 eV, which makes the least direct gap 5.41 eV, as in HSE06. That is also its band gap.", "The transition across r²SCAN's least direct gap, at X, is forbidden or nearly so: its Kane energy 2|p|²/m is under 0.01 eV. The first transition at that point whose mean Kane energy is 1 eV or more lies 2.95 eV higher.", "Direct absorption that is under 1 per μm, but can still matter in a thick piece, begins at the least direct gap of 5.41 eV.", "Up to 12 eV, the mean ε₂, smoothed, has peaks of 4.0 at 6.9 eV and 11 at 11.1 eV.", "The onsets share the error of HSE06's gap. In our tests on crystals other than halides to which it gave 4 to 6 eV, HSE06 missed 14 measured band gaps by 0.4 eV on average, nearly always too narrow, and 28 edges of absorption by as much, either way.", "The remaining notes are on the crystal's structure and ground state.", "The crystal lies 81 meV per atom above another structure of this formula, a measured one (COD 1528988) in space group P2_1/c."]}, "run_times": {"this_property": ["HSE06 single point with band energies (3 atoms, 6×6×6 k-mesh, bands at 1 k-point): 6 s on 16 vCPUs (Intel Xeon).", "r²SCAN single point with independent-particle optics, 2 runs (3 atoms, 8×8×8 k-mesh): 3 s (1 k-point for the optics, 11 empty bands) and 4 s (14 empty bands) on 4 vCPUs (AMD EPYC).", "Together these used 2.1 vCPU-minutes."]}}